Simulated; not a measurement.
{"formula": "SrAu4Sn6", "space_group": "I-42m", "property": "optical response and colour of a metal", "method": {"name": "r²SCAN", "program": "dft", "known_error": "In our tests on 21 metals, its reflectance near 633 nm missed the measured one by 4 percentage points in the median, but by 19 to 28 in copper, TiN and AuAl₂, and in an earlier test by 38 in VN."}, "notes": ["The spectrum is that of independent particles, without local fields or spin–orbit coupling. The free electrons' damping isn't calculated, but taken as 0.1 eV. The transitions between bands are smeared by 0.1 eV, and their lifetimes, which would smooth peaks and dips, are left out.", "A reflectance is a flat surface's at normal incidence, and the colour is that of its mirror reflection in daylight. They and ε are means over polarisations. The film is free-standing and has that mean ε, and the sunlight is AM1.5G. The sphere is far smaller than the wavelength, and a value for a range is a mean over photon energy.", "r²SCAN puts the filled d bands of Au too high, so any transitions from them begin too low, in a true metal by some tenths of an eV.", "The lowest plasmon is taken as the first energy at which ε₁ rises through zero with an ε₂ under 2, or under 5 if that zero is sharp. The strongest peak of energy loss can lie far higher. Over 8 eV ε₁ often grazes zero, so the plasmon can be many eV wide, and another zero could have counted. Its energy hasn't been tested against measurement.", "The remaining notes are on the crystal's structure and ground state.", "r²SCAN puts grey tin, the reference for Sn, about 0.1 eV per atom too far below white tin, the metal (against the real difference in Mehl et al., arXiv:2010.07168). So a metal's formation energy can be about 0.1 eV too high for each Sn atom, as our fit to measured intermetallics also finds, with a wide scatter. That changes its energy above the hull only where elemental Sn is a competing phase."], "values": {"unscreened_plasma_energy_of_free_electrons_eV": 2.93, "least_unscreened_plasma_energy_over_polarisations_eV": 2.38, "polarisation_of_plasmon_and_onset": "across c", "lowest_plasmon_eV": 12.23, "interband_onset_eV": null, "reflectance_percent": {"450 nm": 65, "550 nm": 66, "633 nm": 68, "650 nm": 68}, "permittivity_at_633_nm": {"ε1": -13, "ε2": 27}, "interband_ε2": {"0.5 eV": 96, "0.75 eV": 75, "1 eV": 66, "1.25 eV": 48, "1.5 eV": 37, "2 eV": 26, "3 eV": 13, "5 eV": 4.3}, "plasmonic_quality_−ε1/ε2_at_633_nm": 0.46, "colour_CIELAB": {"L*": 86, "a*": 0, "b*": 2, "C*": 2}, "sunlight_absorbed_by_an_opaque_piece_percent": 31, "daylight_through_a_10_nm_film_percent": 18, "width_of_hyperbolic_range_eV": 0.0, "absorption_of_a_small_sphere_in_water_um2_per_um3": {"400 to 700 nm": 13, "700 to 1350 nm": 3.3}, "mean_interband_ε2_from_800_to_2500_nm": 62}, "structure": {"cell": {"a": 7.604, "c": 9.903}, "sites": [["Sr", "2a", 0, 0, 0], ["Au", "8i", 0.2218, 0.2218, 0.3954], ["Sn", "4c", 0, 0.5, 0], ["Sn", "8i", 0.1438, 0.1438, 0.6659]], "relaxed_in": "r²SCAN", "starting_structure": "a calculated one from the Alexandria database"}, "ground_state": {"method": "r²SCAN", "program": "dft", "energy_above_hull_meV_per_atom": 76, "magnetic_order": "none"}, "notes_on_the_results": {"notes": ["The free electrons' plasma energy is 2.93 eV (3.2 across c and 2.4 along c). The plasmon is given for light polarised across c, where the crystal conducts best. That polarisation's ε₁ first rises through zero at 0.23 eV, but with an ε₂ of 232 that is too damped to count as a plasmon. The lowest zero that is sharp, or has little loss, is the plasmon at 12.23 eV.", "For light polarised across c, the ε₂ of the transitions between bands is already over 1 at 0.3 eV, the lowest energy that is looked at, so no onset is given. A clear window, in which it stays under 1 just above the plasmon, is looked for only where the plasmon lies under 5 eV.", "At 633 nm, depending on the polarisation, it reflects 70% across c and 64% along c, a contrast of 6 points.", "The absorption of a small sphere of it in water has no strong, clear peak between 0.5 and 5 eV, but rises to 123 μm² per μm³ by 5 eV. The sphere's plasmon needs ε₁ near −3.5 and a small ε₂.", "From 0.33 eV to 0.68 eV, ε₁ is negative for one polarisation and positive for another, and that is the widest of several such stretches. But to count as hyperbolic it has to be larger in size than ε₂ in both, and no such range is 0.05 eV wide. Within that stretch it comes nearest at 0.48 eV, where ε is −18 + 122i across c and 16 + 82i along c."]}, "run_times": {"this_property": ["r²SCAN single point with independent-particle optics (11 atoms, 192 k-points, 48-point k-mesh for the optics, 171 bands, k·p interpolation between the k-points): 86 s on 4 vCPUs (Intel Xeon)."]}}